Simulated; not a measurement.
{"formula": "PtSn", "space_group": "P6_3/mmc", "property": "relaxed structure and ground state", "method": {"name": "r²SCAN", "program": "ABINIT 10.8.3", "in_general": "The crystal is relaxed with density functional theory in ABINIT, a plane-wave PAW code, using r²SCAN, a meta-GGA functional, with spin. DFT starts from a learned potential's guess (PET-MAD or PET-OMat) where that lies near the starting structure, and from the starting structure too where the guess goes far. A few collinear magnetic orders are tried wherever a moment survives, and the relaxation keeps the starting symmetry unless such an order lowers it. All this is at 0 K, for perfectly ordered crystals, without zero-point energy, spin–orbit coupling, a Hubbard U or long-range dispersion forces. ABINIT's PAW files are the JTH set, which was made with PBE.", "caveats": ["Grey tin, the reference for Sn, really lies about 0.02 eV per atom below white tin, the metal (Mehl et al., arXiv:2010.07168), and r²SCAN makes that 0.13. So a metal's formation energy can be about 0.1 eV too high for each Sn atom, as our fit to measured intermetallics also finds, with a wide scatter. That changes its energy above competing phases only as far as elemental Sn is one of those competing phases."]}, "notes": ["Grey tin, the reference for Sn, really lies about 0.02 eV per atom below white tin, the metal (Mehl et al., arXiv:2010.07168), and r²SCAN makes that 0.13. So a metal's formation energy can be about 0.1 eV too high for each Sn atom, as our fit to measured intermetallics also finds, with a wide scatter. That changes its energy above competing phases only as far as elemental Sn is one of those competing phases."], "values": {"volume_Å3_per_atom": 20.33, "density_g_per_cm3": 12.82, "formation_energy_eV_per_atom": -0.616, "band_gap_eV": 0.0, "magnetic_order": "none"}, "structure": {"cell": {"a": 4.138, "c": 5.484}, "sites": [["Pt", "2a", 0, 0, 0], ["Sn", "2c", "1/3", "2/3", 0.25]], "relaxed_in": "r²SCAN", "starting_structure": "a measured one from the Crystallography Open Database", "before_relaxation": {"space_group": "P6_3/mmc", "cell": {"a": 4.108, "c": 5.45}, "sites": [["Pt", "2a", 0, 0, 0], ["Sn", "2c", "1/3", "2/3", 0.25]]}}, "measured": ["Measured at an unlisted temperature: a = 4.108 Å and c = 5.450 Å (Durussel et al., Journal of Alloys and Compounds 215, 175, 1994; COD 1539840). The relaxed volume is 2.1% larger."], "notes_on_the_results": {"notes": ["Relaxed PtSn: space group P6_3/mmc, 4 atoms in the primitive cell, 20.33 Å³ per atom, 12.82 g/cm³", "Neighbours: Pt has 2 Pt at 2.74 Å and 6 Sn at 2.75 Å. Sn has 6 Pt at 2.75 Å. The shortest Sn–Sn distance is 3.64 Å.", "Formation energy: −0.616 eV per atom, from fcc Pt (space group Fm-3m) and grey Sn (space group Fd-3m).", "Magnetism: no moments. No lower state came from starting with parallel spins.", "Band gap (r²SCAN): none, so it is a metal. The density of states at the Fermi level, averaged over about 0.1 eV, is 0.34 per eV per atom."]}, "run_times": {"this_calculation": ["ABINIT, r²SCAN single point, 3 runs (4 atoms, light settings): from 70 s (100 k-points, spin-polarised) to 1.8 min (384 k-points, spin-polarised) on 16 vCPUs, summing to 4.4 min.", "The learned potential PET-OMat, finite-difference Hessian to precondition DFT's relaxation, 2 runs (4 atoms): 14 to 16 s each on 4 vCPUs (Intel Xeon).", "ABINIT, r²SCAN relaxation, 2 runs (4 atoms): 89 s (294 k-points, 2 steps) and 6.0 min (1,690 k-points, 3 steps) on 16 vCPUs (Intel Xeon).", "ABINIT, r²SCAN single point with band energies (4 atoms, 700 k-points, bands at 146 k-points): 86 s on 16 vCPUs (AMD EPYC).", "Together these used 3.6 vCPU-hours."]}}